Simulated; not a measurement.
{"material": "amorphous Sb₃₁Ge₁₁S₃₃Se₂₅", "nominal_atomic_percent": {"Ge": 11.0, "S": 33.0, "Sb": 31.0, "Se": 25.0}, "how_its_cells_were_made": "A learned potential (a NEP) cooled 6 melts of about 100 atoms (starting temperature 1200 K) at 0.7 K/ps, under 0.3 GPa, and another, PET-MAD, annealed them. VASP, in r²SCAN+rVV10 without spin, then relaxed each glass's atoms and volume at 0 K. The melts were cooled under a load, which was chosen to bring six trial glasses near their measured densities. So fast a quench leaves more disorder than a real glass has, and the composition may really crystallise or unmix.", "cell": "Number 2 of 6. One cell's values scatter about the glass's.", "atoms_in_the_cell": {"Ge": 11, "S": 34, "Sb": 32, "Se": 26}, "structure": {"method": "A learned potential's quench, last relaxed in r²SCAN+rVV10 by our DFT code.", "cubic_cell_side_angstrom": 14.306, "positions_angstrom": {"Ge": [[0.58, 9.46, 10.06], [9.9, 2.95, 12.18], [4.36, 3.34, 11.53], [5.1, 5.68, 4.96], [8.46, 7.39, 12.13], [0.38, 0.76, 2.53], [9.52, 0.68, 9.4], [1.21, 13.0, 12.93], [1.4, 1.67, 5.86], [1.54, 7.38, 11.33], [3.33, 8.08, 0.37]], "S": [[3.58, 4.77, 13.01], [2.22, 12.48, 10.78], [12.85, 0.01, 1.47], [13.85, 11.18, 2.05], [4.08, 0.62, 8.16], [2.35, 10.73, 4.82], [10.83, 14.04, 7.87], [1.84, 13.52, 3.08], [9.17, 6.0, 3.75], [13.14, 8.02, 9.14], [10.91, 10.22, 10.48], [10.98, 2.06, 10.38], [4.82, 13.14, 5.28], [11.4, 4.44, 12.97], [0.51, 5.42, 4.42], [7.9, 3.0, 1.16], [2.09, 9.83, 13.73], [5.0, 4.1, 9.53], [8.27, 0.14, 5.18], [7.12, 13.12, 1.65], [10.22, 7.94, 13.37], [5.44, 12.8, 12.85], [6.31, 2.34, 12.21], [13.53, 11.67, 8.67], [13.99, 0.54, 12.14], [9.91, 3.17, 6.56], [7.02, 9.08, 11.9], [10.24, 7.5, 7.07], [8.45, 9.47, 2.38], [1.7, 5.48, 9.96], [13.46, 9.36, 5.74], [12.67, 4.67, 9.18], [9.41, 6.59, 10.29], [3.4, 5.77, 6.27]], "Sb": [[4.76, 13.05, 0.93], [8.43, 3.84, 4.68], [8.02, 11.07, 0.5], [9.64, 1.32, 1.69], [13.69, 2.43, 8.9], [8.55, 12.09, 4.53], [10.07, 5.32, 1.44], [4.06, 11.13, 11.58], [12.58, 5.16, 5.39], [0.15, 5.58, 2.0], [7.71, 10.11, 9.73], [11.51, 10.52, 2.43], [11.58, 6.62, 11.67], [8.15, 8.57, 6.24], [14.14, 6.04, 7.73], [12.16, 12.33, 10.64], [4.12, 7.01, 12.09], [5.23, 1.14, 6.06], [0.3, 12.02, 4.34], [6.04, 2.21, 2.64], [3.34, 12.69, 7.21], [0.73, 2.79, 11.47], [6.22, 0.19, 10.33], [13.14, 1.86, 14.19], [3.9, 6.35, 9.11], [11.54, 7.78, 4.92], [14.21, 8.94, 0.14], [1.55, 8.54, 5.82], [10.55, 0.91, 5.72], [6.62, 7.81, 2.0], [11.82, 9.96, 8.09], [7.7, 4.08, 11.01]], "Se": [[2.35, 9.1, 8.28], [4.5, 1.34, 0.79], [7.57, 1.74, 8.63], [11.17, 12.14, 4.48], [10.45, 12.0, 0.57], [10.25, 0.93, 13.52], [5.04, 4.63, 2.74], [12.17, 6.87, 1.85], [5.13, 9.67, 0.98], [5.25, 7.94, 4.19], [7.24, 5.61, 13.12], [13.79, 1.83, 4.47], [0.08, 6.57, 13.12], [1.39, 3.36, 7.54], [0.99, 13.87, 6.86], [5.55, 11.65, 9.45], [8.55, 11.09, 6.96], [11.34, 3.23, 2.39], [6.85, 4.93, 6.39], [2.94, 1.49, 11.35], [1.14, 7.96, 2.27], [3.31, 2.29, 4.67], [13.52, 11.53, 12.68], [8.58, 13.43, 10.9], [6.74, 8.1, 8.35], [1.23, 2.28, 0.97]]}}, "density": {"method": "The volume that VASP's r²SCAN+rVV10 gave after the learned potential's quench.", "known_error": "It was about 4% under the measured density in 32 chalcogenide glasses and films.", "g_per_cm3": 4.45}, "thermal_conductivity": {"method": "Calculated by the harmonic theory of Allen and Feldman, in r²SCAN+rVV10 without spin, by our plane-wave PAW DFT code. That relaxed the cell's atoms again at its volume, to 0.003 eV/Å, and found its force constants by perturbation theory, at 300 eV and Γ. They were interpolated to 4×4×4 wavevectors, with the long-ranged forces of the Born charges. A mode's diffusivity sums its couplings to the others by the heat flux, and we gave that sum's delta function a Gaussian's standard deviation of 0.41 meV, which is four spacings of the lower half of the modes. The modes have Bose–Einstein statistics, and the structure is frozen at every temperature. Anharmonicity, the long free paths of sound waves, any electrons' heat and a film's interfaces are left out.", "known_error": "It usually reads low, and it failed its check on changes. For about 35 chalcogenide glasses and films at room temperature, it gave a median of about 0.75 of the measured value, and 0.6 to 1.15 for eight in ten. Most bulk selenides read about 0.7, as did Ge₂Sb₂Te₅, the best-measured film, while one laboratory's films and two Te-rich glasses mostly read high. It followed the changes among bulk Ge–Ga–Se glasses, but among like tellurides it did worse than assuming none. Other temperatures are unchecked, and many such glasses soften or crystallise below 600 K.", "cautions": ["Some of these results are doubtful; see the notes after them."], "at_300_k_w_per_m_k": 0.17, "along_x_y_and_z_at_300_k_w_per_m_k": [0.169, 0.171, 0.169], "by_temperature_w_per_m_k": {"100 K": 0.147, "150 K": 0.159, "200 K": 0.165, "250 K": 0.168, "300 K": 0.17, "400 K": 0.172, "500 K": 0.172, "600 K": 0.173}, "notes_on_the_results": {"cautions": ["In this cell, some interpolated modes away from Γ are imaginary, and are left out."]}}, "dielectric_response": {"method": "Perturbation theory in r²SCAN+rVV10 by our DFT code, on one shifted k-point, with the ions' part from the harmonic modes at Γ. One soft mode can dominate that part in a cell.", "known_error": "These weren't checked against measurements, and defect levels in a quenched cell's gap can inflate them. In 99 chalcogenide cells the electronic constant was a median 6% above that of a method in VASP, and the static one 9%.", "electronic_dielectric_constant": 8.95, "static_dielectric_constant": 19.9, "mean_born_charges_e": {"Ge": 2.5, "S": -2.11, "Sb": 2.88, "Se": -1.85}}, "run_times": ["r²SCAN+rVV10 relaxation, perturbation theory with a field and Allen–Feldman sums in our DFT code (103 atoms): 830 s on 16 vCPUs (AMD EPYC)."]}